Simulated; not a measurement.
{"formula": "SrB6", "space_group": "Pm-3m", "property": "relaxed structure and ground state", "method": {"name": "r²SCAN+rVV10", "program": "dft", "in_general": "The crystal is relaxed with density functional theory in a plane-wave PAW code, using r²SCAN+rVV10, with spin. That is r²SCAN, a meta-GGA functional, with the nonlocal rVV10 term for dispersion forces. DFT starts from a learned potential's guess (PET-MAD or PET-OMat) where that lies near the starting structure, and from the starting structure too where the guess goes far. A few collinear magnetic orders are tried wherever a moment survives, and the relaxation keeps the starting symmetry unless such an order lowers it. All this is at 0 K, for perfectly ordered crystals, without zero-point energy, spin–orbit coupling or a Hubbard U."}, "structure": {"cell": {"a": 4.183}, "sites": [["Sr", "1a", 0, 0, 0], ["B", "6f", 0.2032, 0.5, 0.5]], "relaxed_in": "r²SCAN+rVV10", "starting_structure": "a measured one from the Crystallography Open Database", "before_relaxation": {"space_group": "Pm-3m", "cell": {"a": 4.19}, "sites": [["Sr", "1a", 0, 0, 0], ["B", "6f", 0.207, 0.5, 0.5]]}}, "values": {"volume_Å3_per_atom": 10.46, "density_g_per_cm3": 3.46, "formation_energy_eV_per_atom": -0.531, "cohesive_energy_eV_per_atom": 6.21, "band_gap_eV": 0.0, "magnetic_order": "none"}, "measured": ["Measured at an unlisted temperature: a = 4.190 Å (Wyckoff, The Structure of Crystals, supplement to the second edition, 1935; COD 5910016). Cells that old were often given in kX units, and so may be 0.2% too short. The relaxed volume is 0.5% smaller. In the measured cell, the relaxed fractional coordinates put every atom within 0.02 Å of its measured place."], "notes_on_the_results": {"notes": ["Relaxed SrB₆: space group Pm-3m, 7 atoms in the primitive cell, 10.46 Å³ per atom, 3.46 g/cm³", "Neighbours: Sr has 24 B at 3.08 Å. B has 5 B (1 at 1.70 and 4 at 1.76 Å) and 4 Sr at 3.08 Å.", "Formation energy: −0.531 eV per atom, from fcc Sr (space group Fm-3m, ferromagnetic in r²SCAN+rVV10, unlike the real metal; the moments lower it by about 8 meV per atom) and α-rhombohedral B (space group R-3m).", "Magnetism: no moments survive from a start with parallel spins.", "Band gap (r²SCAN+rVV10): none, or under 0.05 eV, as the valence and conduction bands touch or nearly do. The density of states at the Fermi level, averaged over about 0.1 eV, is under 0.02 per eV per atom."]}, "run_times": {"this_calculation": ["The learned potential PET-MAD, first guess at the structure, which DFT may not use (7 atoms): 11 s on 4 vCPUs (Intel Xeon).", "r²SCAN+rVV10 single point, 4 runs (7 atoms): from 3 s (128 k-points, spin-polarised) to 3 s (256 k-points, light settings) on 4 vCPUs (AMD EPYC), summing to 12 s.", "r²SCAN+rVV10 relaxation (7 atoms, 500 k-points, 6 steps): 4 s on 4 vCPUs (AMD EPYC).", "r²SCAN+rVV10 single point with band energies, 3 runs (7 atoms, 500 k-points): from 3 s (bands at 15 k-points) to 4 s (bands at 79 k-points) on 4 vCPUs (AMD EPYC), summing to 10 s.", "r²SCAN+rVV10 single point with band energies (7 atoms, 500 k-points, bands at 340 k-points): 6 s on 16 vCPUs (Intel Xeon).", "Together these used 4.1 vCPU-minutes."]}}